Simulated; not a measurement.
{"formula": "Sn3W(PO4)6", "space_group": "R3", "property": "large polarons", "method": {"name": "r²SCAN, by Fröhlich's model and Feynman's solution of it, from the band masses, the Born charges and the vibrations at Γ", "program": "dft", "known_error": "In our tests on six simple semiconductors and halides, the electrons' coupling lay within 20% of the value that follows from measurements in five (listed by Devreese, arXiv:cond-mat/0004497) and was half of it in CuCl (whose measured phonon we took from memory), and holes, edges of d or f bands and compounds of Pb, Bi or Po weren't tested."}, "notes": ["Spin–orbit coupling is left out. Where an edge is made of the levels of Sn or W, other than s levels, it can change that carrier's mass severalfold, and the other values change with the mass.", "Masses are in electron masses, at the polar phonons' energy from each band edge, and α is the Fröhlich coupling. The model leaves out short-range forces, which can trap a carrier whatever its α.", "Here k is in the reciprocal vectors of the cell that is given.", "The remaining notes are on the crystal's structure and ground state.", "In a wide-gap oxide of Ti, V, Nb, Ta, Mo or W, the gap in r²SCAN is typically 0 to 15% below the measured edge of absorption, by our tests.", "With spin–orbit coupling a gap in r²SCAN is usually too narrow, so it needn't be nearer the real one than the gap without."], "caution": "Some of these results are doubtful; see the notes after them.", "structure": {"cell": {"a": 8.501, "c": 22.473}, "sites": [["Sn", "3a", 0, 0, 0], ["Sn", "3a", 0, 0, 0.2136], ["Sn", "3a", 0, 0, 0.5054], ["W", "3a", 0, 0, 0.7152], ["P", "9b", 0.0466, 0.3797, 0.2737], ["P", "9b", 0.0533, 0.6702, 0.7756], ["O", "9b", 0.0072, 0.8092, 0.0507], ["O", "9b", 0.026, 0.2052, 0.9491], ["O", "9b", 0.0723, 0.2211, 0.5568], ["O", "9b", 0.0873, 0.2262, 0.2645], ["O", "9b", 0.1528, 0.4825, 0.3319], ["O", "9b", 0.1555, 0.6709, 0.4309], ["O", "9b", 0.1772, 0.7284, 0.1207], ["O", "9b", 0.1879, 0.7442, 0.8269]], "relaxed_in": "r²SCAN", "starting_structure": "a calculated one from the Alexandria database"}, "values": {"electron_frohlich_coupling": null, "electron_polaron_binding_meV": null, "electron_polaron_mass_m_e": null, "hole_frohlich_coupling": 10.2, "hole_polaron_binding_meV": null, "hole_polaron_mass_m_e": null, "mean_longitudinal_polar_phonon_meV": 77}, "ground_state": {"method": "r²SCAN", "program": "dft", "energy_above_hull_meV_per_atom": 5, "magnetic_order": "none"}, "notes_on_the_results": {"notes": ["ε∞ is 2.94 and ε₀ is 7.60, and 1/ε∞ − 1/ε₀, as a mean over directions, is 0.208. The longitudinal polar modes that screen most lie between 32 and 154 meV. One mean stands for them only roughly.", "Electrons, at the zone-boundary point k = (0, 0.5, 1): the conductivity mass is 6.0, and α uses ⟨√m⟩² = 7.8. Summed over the polar modes, α is 8.16, and with a mean phonon of 77 meV the length √(ħ/2mω) is 2.5 Å. The polaron is bound by 764 meV, and its mass is 210. The polaron's binding and mass are unsure, since so strongly coupled a carrier may well trap itself and hop, which a large polaron's model doesn't describe. None of these numbers for the electrons counts as a value, since in r²SCAN another valley at a point near k = (0, 0, 0.02), or a flat stretch of the band, lies within 0.05 eV of their edge, and the model leaves that out.", "Holes, at a point near k = (0, 0, 0.45): the conductivity mass is 11, and α uses ⟨√m⟩² = 12. Summed over the polar modes, α is 10.22, and with a mean phonon of 77 meV the length √(ħ/2mω) is 2.0 Å. The polaron is bound by 1070 meV, and its mass is 2000. The polaron's binding and mass count as no value, since so strongly coupled a carrier may well trap itself and hop, which a large polaron's model doesn't describe."]}, "run_times": {"this_property": ["r²SCAN DFPT Γ-point phonons, permittivity and Born charges with their ground state (34 atoms, 25 k-points, further k-points of its own for the field's response): 4.0 min on 16 vCPUs (Intel Xeon).", "r²SCAN single point with band energies, 2 runs (34 atoms, 25 k-points): 88 s (bands at 133 k-points) and 1.7 min (bands at 189 k-points) on 16 vCPUs (Intel Xeon).", "r²SCAN single point with band energies, 2 runs (34 atoms, 25 k-points, bands at 3 k-points): 23 to 41 s each on 4 vCPUs (Intel Xeon).", "Together these used 2.0 vCPU-hours."]}}